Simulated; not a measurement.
{"formula": "Ni2TaAl", "space_group": "Fm-3m", "property": "relaxed structure and ground state", "method": {"name": "vdW-DF3-opt2", "program": "VASP 6.6.1", "in_general": "The crystal is relaxed with density functional theory in VASP, a plane-wave PAW code, using vdW-DF3-opt2, a nonlocal van der Waals functional, with spin. DFT starts from a learned potential's guess (PET-MAD or PET-OMat) where that lies near the starting structure, and from the starting structure too where the guess goes far. A few collinear magnetic orders are tried wherever a moment survives, and the relaxation keeps the starting symmetry unless such an order lowers it. All this is at 0 K, for perfectly ordered crystals, without zero-point energy, spin–orbit coupling or a Hubbard U. VASP gives the energies, forces and stresses, and our own optimiser moves the atoms and the cell, with the stress corrected for the finite cutoff."}, "values": {"volume_Å3_per_atom": 13.15, "density_g_per_cm3": 10.27, "formation_energy_eV_per_atom": -0.473, "band_gap_eV": 0.0, "magnetic_order": "none"}, "structure": {"cell": {"a": 5.948}, "sites": [["Ni", "8c", 0.25, 0.25, 0.25], ["Ta", "4a", 0, 0, 0], ["Al", "4b", 0.5, 0.5, 0.5]], "relaxed_in": "vdW-DF3-opt2", "starting_structure": "a calculated one from the Materials Project", "before_relaxation": {"space_group": "Fm-3m", "cell": {"a": 5.935}, "sites": [["Ni", "8c", 0.25, 0.25, 0.25], ["Ta", "4a", 0, 0, 0], ["Al", "4b", 0.5, 0.5, 0.5]]}}, "notes_on_the_results": {"notes": ["Relaxed Ni₂TaAl: space group Fm-3m, 4 atoms in the primitive cell, 13.15 Å³ per atom, 10.27 g/cm³", "Neighbours: Ni has 4 Ta at 2.58 Å, 4 Al at 2.58 Å and 6 Ni at 2.97 Å. Ta has 8 Ni at 2.58 Å and 6 Al at 2.97 Å. Al has 8 Ni at 2.58 Å and 6 Ta at 2.97 Å.", "Formation energy: −0.473 eV per atom, from ferromagnetic fcc Ni (space group Fm-3m), bcc Ta (space group Im-3m) and fcc Al (space group Fm-3m).", "Magnetism: no moments. No lower state came from starting with parallel spins.", "Band gap (vdW-DF3-opt2): none, so it is a metal. The density of states at the Fermi level, averaged over about 0.1 eV, is 0.54 per eV per atom."]}, "run_times": {"this_calculation": ["VASP, vdW-DF3-opt2 single point, 4 runs (4 atoms, light settings): from 19 s (432 k-points) to 44 s (432 k-points, spin-polarised) on 16 vCPUs, summing to 2.2 min.", "The learned potential PET-OMat, finite-difference Hessian to precondition DFT's relaxation, 2 runs (4 atoms): 8 to 9 s each on 4 vCPUs (Intel Xeon).", "VASP, vdW-DF3-opt2 relaxation, 2 runs (4 atoms, 3 steps): 69 s (7×7×7 k-mesh) and 2.4 min (13×13×13 k-mesh) on 16 vCPUs.", "VASP, vdW-DF3-opt2 single point with band energies (4 atoms, 1,024 k-points, bands at 83 k-points): 53 s on 16 vCPUs (AMD EPYC).", "Together these used 1.8 vCPU-hours."]}}